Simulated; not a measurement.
{"formula": "Tl3AgNp2S6", "space_group": "C2/m", "property": "orbital make-up of the electronic states", "method": {"name": "r²SCAN+rVV10, with Löwdin's projections of the states", "program": "our DFT code", "known_error": "In our tests on 61 crystals, our DFT code and VASP agreed within 0.05 eV on a centre and 1 point on a share nine times in ten, but another choice of orbitals often changes a share by 10 to 60% of itself, and typically moves a centre by 0.1 eV, or by 0.3 for an early metal's d and 0.7 for a metal's p."}, "notes": ["Our DFT code projects the states on free atoms' orbitals, made orthogonal by Löwdin's method, and our own script averages over energy, so counts and shares are approximate.", "A shell's centre is the mean energy of the middle 80% of its filled states, over all its element's atoms, and its marks are the means around their 10% and 90% points. Its count includes its share of the bonds, so a formally empty shell has one too.", "Energies are from the valence-band top, and states are counted down to −12 eV, or −17 for Tl 6s, Tl 6p, Np 6d and S 3p. A shell may have gaps between its marks, so its centre is a mean and needn't be a level. Weight in a distant band can pull a mark far out, and the centre too.", "In reality the 5f states of Np are much changed by spin–orbit coupling and by correlation, which are left out, so their figures are only a rough guide.", "The shares of the highest filled and the lowest empty state are means over any states that are degenerate with them. Those within 0.3 eV can differ, since a flatter band nearby can outweigh that state.", "The rest of the states lies in shells that aren't named, such as most elements' outer s, or in no orbital, as between the atoms. Most metals' empty p shells aren't projected on, so their neighbours' counts and shares take in part of that weight.", "The d shell of Np is wide enough to take in part of the neighbours' states, so its weight in the filled states can be too high.", "These states are calculated without spin–orbit coupling, which would split Tl 6p.", "The remaining notes are on the crystal's structure and ground state.", "A partly filled 5f shell has several states in r²SCAN, and a calculation can end in one that is up to 0.1 eV per atom above the lowest, with another gap and another ranking of the magnetic orders.", "The ground state's moments on neptunium are the spins alone, without the orbital moments that spin–orbit coupling brings. The real moments on neptunium, and their order, may be quite different, or they may vanish.", "r²SCAN puts the filled 5f levels of neptunium too high and the empty ones too low, so the real gap may be much wider than r²SCAN's.", "r²SCAN+rVV10 can choose the wrong magnetic order, or give one to a crystal that really has none."], "structure": {"cell": {"a": 6.846, "b": 11.968, "c": 7.778, "beta": 106.5}, "sites": [["Tl", "2a", 0, 0, 0], ["Tl", "4g", 0, 0.3423, 0], ["Ag", "2d", 0, 0.5, 0.5], ["Np", "4h", 0, 0.1672, 0.5], ["S", "4i", 0.2195, 0, 0.6931], ["S", "8j", 0.2461, 0.3217, 0.7088]], "relaxed_in": "r²SCAN+rVV10", "starting_structure": "a calculated one from the Alexandria database"}, "values": {"filled_shells": {"Tl 6s": {"electrons_per_atom": 1.9, "centre_eV": -4.39, "lower_mark_eV": -6.1, "upper_mark_eV": -1.1}, "Tl 6p": {"electrons_per_atom": 0.9, "centre_eV": null, "lower_mark_eV": null, "upper_mark_eV": -1.4}, "Ag 4d": {"electrons_per_atom": 9.9, "centre_eV": -3.08, "lower_mark_eV": -3.8, "upper_mark_eV": -1.5}, "Np 6d": {"electrons_per_atom": 2.3, "centre_eV": null, "lower_mark_eV": null, "upper_mark_eV": -1.5}, "Np 5f": {"electrons_per_atom": 3.9, "centre_eV": -1.0, "lower_mark_eV": -2.3, "upper_mark_eV": -0.4}, "S 3p": {"electrons_per_atom": 4.5, "centre_eV": -2.49, "lower_mark_eV": -4.3, "upper_mark_eV": -0.9}}, "shares_within_0.3_eV_of_the_valence_band_top_percent": {"S 3p": 43, "Np 5f": 34, "Ag 4d": 10, "Tl 6s": 5, "Np 6d": 3, "Tl 6p": 3, "the rest": 2}, "shares_within_0.3_eV_of_the_conduction_band_bottom_percent": {"Np 5f": 82, "S 3p": 8, "Np 6d": 4, "Tl 6p": 3, "the rest": 3}, "shares_of_the_highest_filled_state_percent": {"S 3p": 49, "Np 5f": 25, "Ag 4d": 13, "Tl 6s": 7, "Np 6d": 3, "Tl 6p": 1, "the rest": 2}, "shares_of_the_lowest_empty_state_percent": {"Np 5f": 82, "S 3p": 6, "Np 6d": 5, "Tl 6p": 3, "the rest": 4}}, "ground_state": {"method": "r²SCAN+rVV10", "program": "our DFT code", "energy_above_hull_meV_per_atom": 25, "magnetic_order": "antiferromagnetic"}, "notes_on_the_results": {"notes": ["Part of Tl 6p lies far down, among the s bands, which pull its lower mark down to −12.2 eV, and can pull its centre too, which comes out at −4.68 eV, so neither is given as a value.", "Part of Np 6d lies far down, among the s bands, which pull its lower mark down to −12.4 eV, and can pull its centre too, which comes out at −4.54 eV, so neither is given as a value."]}, "run_times": {"this_property": ["Our DFT code, r²SCAN+rVV10 single point with density of states (24 atoms, 60 k-points, 320-point k-mesh for the density of states, spin-polarised): 17 min on 16 vCPUs (Intel Xeon)."]}}